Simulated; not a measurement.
{"material": "amorphous HfO₂ on Si", "family": "amorphous insulators on silicon, germanium and other cubic channels", "design": {"channel": "Si", "host": "Hf", "guest": null, "share": 0.5, "nitrogen": 0}, "what": "one periodic stack of amorphous HfO₂ and Si(001), with two interfaces", "formula": "Hf37O90Si88", "method": "A stack is periodic, with two abrupt interfaces on Si(001), and has no native oxide, interlayer, hydrogen or fixed charge. The insulator has just enough extra anions to take the electrons of the faces' cut bonds. The insulator was melted and quenched between the faces by the learned potential PET-MAD, with every mass set to 25 u, under restraints that keep the channel whole, its back bonds free of anions, the anions apart and the film unpolarised. Then r²SCAN relaxed it for up to about eight steps at one k-point, with the channel's inner planes held, and lined up the two sides by the potentials at their atoms. The insulator's edges are medians over 6 cells of the glass alone, which PET-MAD quenched and r²SCAN relaxed. They are from PBE0 with 1/ε∞ of exact exchange, in one snapshot of PET-MAD's zero-point and 300 K vibrations. The channel's edges are HSE06's at r²SCAN's lattice, with the valence edge raised as spin–orbit coupling raises r²SCAN's. The code is our DFT code, but for the channel's lattice and spin–orbit shift and the glass's ε∞, which are VASP's.", "check_against_measurements": {"summary": "This method failed its check, against internal photoemission from one group on 12 channels and photoemission from seven groups on silicon. Between channels, a change in the insulator's conduction edge over the channel's valence edge was 0.68 eV off (root mean square), where 0.5 was allowed and predicting no change gives 0.70. A change of insulator was 0.69 eV off for electrons, against 0.64, and 0.87 for holes, against 0.92. Without silica, both were about twice as far off as predicting no change. Against internal photoemission, the conduction edges of insulators other than silica lay 0.5 eV too low on silicon, on average, and 0.5 eV too high on germanium. Barriers for holes were 0.7 eV too high on average, and Al₂O₃'s and HfO₂'s on silicon 0.9 to 2.3 eV too high. Nine of the alloy channels weren't compared, SiGe among them. The channel's gap, which the barrier for electrons subtracts, is unchecked, as are the density, the permittivity and the bonds.", "properties": {}}, "caveats": ["The potential feels no long-range field, and it sets where the ions near the interface end up, and so the interface's dipole. Melting eight pairs again in r²SCAN moved their mean barriers by up to 0.7 eV, and the standard errors leave that out.", "A stack has a gap if r²SCAN gives it over 0.3 eV at its one k-point. The others are averaged in, and the mean is unsound if they are the majority.", "By our own rule, a cell is partly crystallised if its cations' strongest Bragg peak is over half a perfect crystal's. Glassy ones have 0.15 to 0.4 of it, and some lie between.", "The hybrid's gaps of these glasses can miss those of real films by about 2 eV either way. Silica's is 9.9 eV against a measured 8.9 (Afanas'ev and Stesmans, 2000)."], "against_photoemission": "In this design's mean, the insulator's conduction edge over the channel's valence edge is 0.30 eV below the median of 3 series of measurements (whose values span 0.1 eV), and the barrier for holes is 0.92 eV above the median of 6 series of measurements (whose values span 0.6 eV).", "this_stack": {"electron_barrier_ev": 1.599, "hole_barrier_ev": 3.516, "r2scan_gap_at_one_k_point_ev": 1.06}, "mean_of_all_stacks": {"electron_barrier_ev": 1.608, "hole_barrier_ev": 3.508, "percent_with_a_gap": 100.0}, "partly_crystallised": false, "strongest_bragg_peak_of_the_cations": 0.196, "mean_atom_of_the_channel_faces": {"bonds_to_insulator_anions": 2.0, "bonds_to_insulator_cations": 0.0, "bonds_along_the_face": 0.0, "share_with_under_four_bonds": 0.0}, "largest_force_left_ev_angstrom": 0.13, "quench_ps": 13.8, "structure_from_learned_potential": {"lattice_angstrom": [[10.88, 0.0, 0.0], [0.0, 10.88, 0.0], [0.0, 0.0, 29.664]], "sites_fractional": [["Si", 0.045, 0.0293, 0.46], ["Si", 0.2322, 0.2492, 0.4553], ["Si", 0.9767, 0.4763, 0.4575], ["Si", 0.2891, 0.7545, 0.46], ["Si", 0.4754, 0.9822, 0.4647], ["Si", 0.7898, 0.2547, 0.4633], ["Si", 0.5344, 0.5297, 0.4659], ["Si", 0.7375, 0.7442, 0.4622], ["Si", 0.1182, 0.3773, 0.4084], ["Si", 0.3779, 0.1286, 0.4162], ["Si", 0.1367, 0.8688, 0.4175], ["Si", 0.3927, 0.6206, 0.4119], ["Si", 0.6319, 0.3692, 0.4218], ["Si", 0.8891, 0.1202, 0.4132], ["Si", 0.6238, 0.8807, 0.4163], ["Si", 0.8736, 0.6291, 0.4156], ["Si", 0.9987, 0.2491, 0.3645], ["Si", 0.2534, 0.0002, 0.3688], ["Si", 0.003, 0.7516, 0.3696], ["Si", 0.2535, 0.5028, 0.3672], ["Si", 0.5049, 0.2526, 0.3705], ["Si", 0.7515, 0.0009, 0.3689], ["Si", 0.5058, 0.7548, 0.3666], ["Si", 0.7487, 0.4988, 0.3699], ["Si", 0.125, 0.125, 0.3209], ["Si", 0.375, 0.375, 0.3209], ["Si", 0.125, 0.625, 0.3209], ["Si", 0.375, 0.875, 0.3209], ["Si", 0.625, 0.125, 0.3209], ["Si", 0.875, 0.375, 0.3209], ["Si", 0.625, 0.625, 0.3209], ["Si", 0.875, 0.875, 0.3209], ["Si", 0.0, 0.0, 0.2751], ["Si", 0.25, 0.25, 0.2751], ["Si", 0.0, 0.5, 0.2751], ["Si", 0.25, 0.75, 0.2751], ["Si", 0.5, 0.0, 0.2751], ["Si", 0.75, 0.25, 0.2751], ["Si", 0.5, 0.5, 0.2751], ["Si", 0.75, 0.75, 0.2751], ["Si", 0.125, 0.375, 0.2292], ["Si", 0.375, 0.125, 0.2292], ["Si", 0.125, 0.875, 0.2292], ["Si", 0.375, 0.625, 0.2292], ["Si", 0.625, 0.375, 0.2292], ["Si", 0.875, 0.125, 0.2292], ["Si", 0.625, 0.875, 0.2292], ["Si", 0.875, 0.625, 0.2292], ["Si", 0.0, 0.25, 0.1834], ["Si", 0.25, 0.0, 0.1834], ["Si", 0.0, 0.75, 0.1834], ["Si", 0.25, 0.5, 0.1834], ["Si", 0.5, 0.25, 0.1834], ["Si", 0.75, 0.0, 0.1834], ["Si", 0.5, 0.75, 0.1834], ["Si", 0.75, 0.5, 0.1834], ["Si", 0.125, 0.125, 0.1375], ["Si", 0.375, 0.375, 0.1375], ["Si", 0.125, 0.625, 0.1375], ["Si", 0.375, 0.875, 0.1375], ["Si", 0.625, 0.125, 0.1375], ["Si", 0.875, 0.375, 0.1375], ["Si", 0.625, 0.625, 0.1375], ["Si", 0.875, 0.875, 0.1375], ["Si", 0.998, 0.9997, 0.0925], ["Si", 0.2517, 0.2524, 0.0894], ["Si", 0.9979, 0.4985, 0.0937], ["Si", 0.2477, 0.7532, 0.0908], ["Si", 0.4971, 0.0024, 0.0888], ["Si", 0.7524, 0.2519, 0.0925], ["Si", 0.5005, 0.4979, 0.0919], ["Si", 0.7525, 0.7516, 0.091], ["Si", 0.1189, 0.381, 0.0463], ["Si", 0.3757, 0.1325, 0.0392], ["Si", 0.118, 0.8785, 0.0447], ["Si", 0.3744, 0.6232, 0.0472], ["Si", 0.6337, 0.3792, 0.0464], ["Si", 0.8782, 0.1281, 0.0476], ["Si", 0.6297, 0.8767, 0.0441], ["Si", 0.8824, 0.623, 0.0469], ["Si", 0.014, 0.2366, 0.0006], ["Si", 0.2169, 0.0242, 0.9989], ["Si", 0.0194, 0.7271, 0.9989], ["Si", 0.2254, 0.5247, 0.0017], ["Si", 0.5386, 0.2406, 0.9981], ["Si", 0.7403, 0.0243, 0.001], ["Si", 0.5175, 0.7295, 0.0031], ["Si", 0.7338, 0.5285, 0.0007], ["Hf", 0.8684, 0.5242, 0.6382], ["O", 0.2671, 0.5906, 0.5814], ["Hf", 0.672, 0.7459, 0.7892], ["O", 0.8435, 0.4375, 0.7937], ["O", 0.9534, 0.1184, 0.6933], ["O", 0.1673, 0.0091, 0.6963], ["Hf", 0.1974, 0.0056, 0.7605], ["Hf", 0.7599, 0.2506, 0.8105], ["O", 0.9269, 0.5429, 0.8797], ["O", 0.5521, 0.3062, 0.9497], ["O", 0.6218, 0.6253, 0.9929], ["O", 0.7018, 0.9589, 0.5917], ["O", 0.6815, 0.8054, 0.9197], ["O", 0.9162, 0.1127, 0.5957], ["O", 0.8599, 0.1041, 0.857], ["Hf", 0.0468, 0.8277, 0.8314], ["O", 0.3815, 0.4118, 0.7726], ["O", 0.1851, 0.1069, 0.6207], ["Hf", 0.5233, 0.9369, 0.5737], ["O", 0.3651, 0.88, 0.6997], ["O", 0.9671, 0.3217, 0.852], ["Hf", 0.2533, 0.4903, 0.723], ["O", 0.4661, 0.3433, 0.6864], ["O", 0.4115, 0.3862, 0.8687], ["O", 0.1541, 0.1988, 0.8822], ["O", 0.608, 0.0765, 0.8843], ["O", 0.0136, 0.6101, 0.6174], ["Hf", 0.7751, 0.8547, 0.6441], ["O", 0.9114, 0.1968, 0.7739], ["Hf", 0.5263, 0.0297, 0.806], ["O", 0.1936, 0.2941, 0.6958], ["Hf", 0.8508, 0.0149, 0.7426], ["O", 0.785, 0.5153, 0.9482], ["O", 0.369, 0.8374, 0.5945], ["O", 0.1411, 0.1395, 0.474], ["Hf", 0.5372, 0.9696, 0.696], ["O", 0.2727, 0.3427, 0.4954], ["O", 0.3805, 0.6343, 0.8892], ["Hf", 0.8519, 0.9524, 0.546], ["O", 0.5877, 0.8138, 0.6597], ["O", 0.2439, 0.4852, 0.6559], ["O", 0.413, 0.6288, 0.7097], ["Hf", 0.2916, 0.9547, 0.6424], ["Hf", 0.0001, 0.7391, 0.7313], ["O", 0.4798, 0.1068, 0.7409], ["O", 0.7135, 0.3184, 0.8754], ["O", 0.8228, 0.828, 0.7654], ["O", 0.2616, 0.6133, 0.7801], ["O", 0.3589, 0.195, 0.9236], ["O", 0.7729, 0.1807, 0.5126], ["O", 0.3998, 0.1182, 0.8449], ["O", 0.9957, 0.6676, 0.798], ["O", 0.5065, 0.5631, 0.6143], ["Hf", 0.0193, 0.4892, 0.8186], ["O", 0.9331, 0.8785, 0.6892], ["O", 0.644, 0.6311, 0.4758], ["O", 0.6809, 0.4714, 0.6687], ["O", 0.6251, 0.1184, 0.9959], ["Hf", 0.4299, 0.6591, 0.5572], ["O", 0.8024, 0.0059, 0.9519], ["O", 0.8822, 0.3694, 0.4777], ["Hf", 0.8632, 0.3808, 0.9057], ["O", 0.9358, 0.7456, 0.9548], ["Hf", 0.2766, 0.7624, 0.9221], ["Hf", 0.2004, 0.4788, 0.5312], ["O", 0.8937, 0.61, 0.7087], ["O", 0.1474, 0.1777, 0.7783], ["O", 0.4518, 0.7642, 0.9556], ["Hf", 0.8078, 0.2476, 0.5748], ["O", 0.6867, 0.6572, 0.8528], ["O", 0.5158, 0.0256, 0.5154], ["O", 0.0047, 0.9796, 0.7839], ["O", 0.0935, 0.4324, 0.759], ["O", 0.2438, 0.9487, 0.9508], ["O", 0.6572, 0.6135, 0.7408], ["O", 0.3793, 0.8788, 0.884], ["O", 0.1544, 0.6554, 0.9807], ["O", 0.8444, 0.418, 0.5863], ["O", 0.951, 0.2986, 0.9562], ["O", 0.1475, 0.654, 0.7034], ["O", 0.7111, 0.0707, 0.7836], ["Hf", 0.3591, 0.5349, 0.8285], ["O", 0.5686, 0.2347, 0.8141], ["Hf", 0.7562, 0.9746, 0.8887], ["O", 0.141, 0.7486, 0.8798], ["O", 0.2804, 0.6718, 0.506], ["Hf", 0.8237, 0.6877, 0.9042], ["Hf", 0.5261, 0.2406, 0.886], ["O", 0.8859, 0.8345, 0.8667], ["Hf", 0.5358, 0.3732, 0.6262], ["O", 0.9115, 0.3841, 0.6893], ["Hf", 0.5744, 0.6336, 0.6736], ["Hf", 0.2834, 0.0505, 0.8886], ["Hf", 0.7803, 0.4713, 0.7316], ["Hf", 0.5019, 0.2888, 0.7481], ["O", 0.6171, 0.8835, 0.8383], ["O", 0.1438, 0.8462, 0.6333], ["O", 0.6824, 0.3175, 0.7477], ["O", 0.5637, 0.7756, 0.5506], ["Hf", 0.0309, 0.1452, 0.8318], ["O", 0.1625, 0.8215, 0.7691], ["O", 0.3566, 0.9412, 0.789], ["O", 0.1296, 0.3727, 0.5785], ["O", 0.3872, 0.3104, 0.5979], ["O", 0.6536, 0.2477, 0.6062], ["O", 0.1885, 0.4669, 0.853], ["O", 0.3767, 0.8709, 0.4755], ["Hf", 0.3613, 0.7654, 0.7577], ["Hf", 0.5327, 0.7567, 0.8815], ["O", 0.4728, 0.6896, 0.8113], ["O", 0.4729, 0.5159, 0.5164], ["Hf", 0.2561, 0.3443, 0.9017], ["O", 0.1385, 0.9889, 0.8502], ["O", 0.7579, 0.6749, 0.6371], ["Hf", 0.0313, 0.2721, 0.724], ["O", 0.9218, 0.8795, 0.6011], ["O", 0.7914, 0.8209, 0.5055], ["O", 0.0503, 0.5291, 0.501], ["O", 0.119, 0.1349, 0.9854], ["O", 0.7217, 0.992, 0.691], ["Hf", 0.1735, 0.6573, 0.6341], ["O", 0.9938, 0.9877, 0.5087], ["Hf", 0.0254, 0.0115, 0.6423], ["O", 0.554, 0.8598, 0.7542], ["O", 0.4662, 0.0314, 0.636], ["O", 0.2555, 0.4456, 0.9568], ["Hf", 0.2282, 0.3025, 0.6262]]}, "structure_after_r2scan": {"lattice_angstrom": [[10.88, 0.0, 0.0], [0.0, 10.88, 0.0], [0.0, 0.0, 29.664]], "sites_fractional": [["Si", 0.0391, 0.03, 0.4579], ["Si", 0.2298, 0.2473, 0.453], ["Si", 0.9794, 0.478, 0.4538], ["Si", 0.2856, 0.7559, 0.4578], ["Si", 0.474, 0.9821, 0.4619], ["Si", 0.7865, 0.261, 0.4604], ["Si", 0.5292, 0.5306, 0.4633], ["Si", 0.7353, 0.7414, 0.4597], ["Si", 0.1193, 0.3772, 0.4064], ["Si", 0.3774, 0.1293, 0.4149], ["Si", 0.1324, 0.8693, 0.4169], ["Si", 0.3894, 0.6217, 0.4107], ["Si", 0.6278, 0.3705, 0.4206], ["Si", 0.8848, 0.122, 0.4123], ["Si", 0.6231, 0.8808, 0.4155], ["Si", 0.8739, 0.6303, 0.414], ["Si", 0.9979, 0.2483, 0.3637], ["Si", 0.252, 0.9996, 0.3684], ["Si", 0.0025, 0.7522, 0.3683], ["Si", 0.2537, 0.503, 0.366], ["Si", 0.5038, 0.2526, 0.3692], ["Si", 0.7507, 0.0005, 0.368], ["Si", 0.5052, 0.7547, 0.366], ["Si", 0.7478, 0.4987, 0.3693], ["Si", 0.125, 0.125, 0.3209], ["Si", 0.375, 0.375, 0.3209], ["Si", 0.125, 0.625, 0.3209], ["Si", 0.375, 0.875, 0.3209], ["Si", 0.625, 0.125, 0.3209], ["Si", 0.875, 0.375, 0.3209], ["Si", 0.625, 0.625, 0.3209], ["Si", 0.875, 0.875, 0.3209], ["Si", 0.0, 0.0, 0.2751], ["Si", 0.25, 0.25, 0.2751], ["Si", 0.0, 0.5, 0.2751], ["Si", 0.25, 0.75, 0.2751], ["Si", 0.5, 0.0, 0.2751], ["Si", 0.75, 0.25, 0.2751], ["Si", 0.5, 0.5, 0.2751], ["Si", 0.75, 0.75, 0.2751], ["Si", 0.125, 0.375, 0.2292], ["Si", 0.375, 0.125, 0.2292], ["Si", 0.125, 0.875, 0.2292], ["Si", 0.375, 0.625, 0.2292], ["Si", 0.625, 0.375, 0.2292], ["Si", 0.875, 0.125, 0.2292], ["Si", 0.625, 0.875, 0.2292], ["Si", 0.875, 0.625, 0.2292], ["Si", 0.0, 0.25, 0.1834], ["Si", 0.25, 0.0, 0.1834], ["Si", 0.0, 0.75, 0.1834], ["Si", 0.25, 0.5, 0.1834], ["Si", 0.5, 0.25, 0.1834], ["Si", 0.75, 0.0, 0.1834], ["Si", 0.5, 0.75, 0.1834], ["Si", 0.75, 0.5, 0.1834], ["Si", 0.125, 0.125, 0.1375], ["Si", 0.375, 0.375, 0.1375], ["Si", 0.125, 0.625, 0.1375], ["Si", 0.375, 0.875, 0.1375], ["Si", 0.625, 0.125, 0.1375], ["Si", 0.875, 0.375, 0.1375], ["Si", 0.625, 0.625, 0.1375], ["Si", 0.875, 0.875, 0.1375], ["Si", 0.9969, 0.0, 0.0922], ["Si", 0.251, 0.2511, 0.0892], ["Si", 0.997, 0.498, 0.0934], ["Si", 0.2467, 0.7518, 0.0904], ["Si", 0.4965, 0.0021, 0.0885], ["Si", 0.7518, 0.2515, 0.0922], ["Si", 0.4994, 0.4983, 0.0917], ["Si", 0.7503, 0.7519, 0.0906], ["Si", 0.1157, 0.3772, 0.0458], ["Si", 0.3725, 0.1292, 0.0386], ["Si", 0.114, 0.875, 0.0442], ["Si", 0.3711, 0.6209, 0.0459], ["Si", 0.6291, 0.3759, 0.046], ["Si", 0.8746, 0.1257, 0.0464], ["Si", 0.6257, 0.8749, 0.0428], ["Si", 0.8774, 0.6203, 0.0466], ["Si", 0.0118, 0.2325, 0.9997], ["Si", 0.2127, 0.0203, 0.9985], ["Si", 0.0133, 0.7241, 0.9985], ["Si", 0.2214, 0.52, 0.001], ["Si", 0.533, 0.2378, 0.9976], ["Si", 0.7353, 0.0227, 0.9997], ["Si", 0.5138, 0.7268, 0.0015], ["Si", 0.7278, 0.5256, 0.0009], ["Hf", 0.8575, 0.515, 0.6377], ["O", 0.2571, 0.5893, 0.5801], ["Hf", 0.6601, 0.7354, 0.7893], ["O", 0.831, 0.4288, 0.7926], ["O", 0.9431, 0.1095, 0.6922], ["O", 0.1593, 0.0019, 0.6959], ["Hf", 0.1849, 0.9969, 0.7605], ["Hf", 0.7473, 0.2424, 0.8102], ["O", 0.9127, 0.5353, 0.8782], ["O", 0.538, 0.3042, 0.9488], ["O", 0.6185, 0.6237, 0.99], ["O", 0.6964, 0.9467, 0.5894], ["O", 0.6723, 0.7994, 0.9185], ["O", 0.9069, 0.1007, 0.5943], ["O", 0.8485, 0.0938, 0.855], ["Hf", 0.0372, 0.8186, 0.8314], ["O", 0.3679, 0.4048, 0.7708], ["O", 0.1758, 0.0997, 0.6199], ["Hf", 0.5166, 0.9344, 0.5714], ["O", 0.3563, 0.8704, 0.6979], ["O", 0.9542, 0.3133, 0.8508], ["Hf", 0.2387, 0.4811, 0.7226], ["O", 0.4572, 0.3291, 0.6853], ["O", 0.3978, 0.376, 0.8667], ["O", 0.1439, 0.1905, 0.8805], ["O", 0.5974, 0.069, 0.8812], ["O", 0.0029, 0.6001, 0.6166], ["Hf", 0.7668, 0.8452, 0.6432], ["O", 0.8976, 0.1878, 0.773], ["Hf", 0.5144, 0.0214, 0.8063], ["O", 0.178, 0.2888, 0.6941], ["Hf", 0.8391, 0.0063, 0.7422], ["O", 0.7785, 0.5079, 0.948], ["O", 0.3613, 0.8368, 0.5912], ["O", 0.1364, 0.1393, 0.4713], ["Hf", 0.5281, 0.9601, 0.6959], ["O", 0.2705, 0.34, 0.4933], ["O", 0.3675, 0.6271, 0.8884], ["Hf", 0.8514, 0.9402, 0.5458], ["O", 0.5793, 0.8053, 0.6586], ["O", 0.2356, 0.4779, 0.6547], ["O", 0.4012, 0.6224, 0.708], ["Hf", 0.285, 0.9486, 0.6413], ["Hf", 0.9869, 0.7288, 0.7313], ["O", 0.4703, 0.098, 0.7402], ["O", 0.704, 0.3094, 0.8753], ["O", 0.8092, 0.8184, 0.7639], ["O", 0.2494, 0.605, 0.7792], ["O", 0.3485, 0.1873, 0.922], ["O", 0.7641, 0.1932, 0.5101], ["O", 0.387, 0.1101, 0.8437], ["O", 0.9845, 0.6593, 0.7975], ["O", 0.4965, 0.5573, 0.6133], ["Hf", 0.0062, 0.4809, 0.8187], ["O", 0.9246, 0.8687, 0.6885], ["O", 0.6418, 0.6284, 0.4726], ["O", 0.669, 0.4631, 0.6675], ["O", 0.6225, 0.1184, 0.9913], ["Hf", 0.4207, 0.6581, 0.556], ["O", 0.7958, 0.9994, 0.9503], ["O", 0.8825, 0.3733, 0.4726], ["Hf", 0.8539, 0.3735, 0.9058], ["O", 0.9309, 0.7402, 0.9535], ["Hf", 0.267, 0.7538, 0.9231], ["Hf", 0.198, 0.4747, 0.5295], ["O", 0.8806, 0.6013, 0.7074], ["O", 0.1325, 0.1699, 0.7768], ["O", 0.4466, 0.758, 0.9535], ["Hf", 0.7967, 0.237, 0.5742], ["O", 0.6747, 0.6483, 0.8527], ["O", 0.5126, 0.0245, 0.5132], ["O", 0.9924, 0.9702, 0.7827], ["O", 0.0786, 0.4243, 0.7585], ["O", 0.2376, 0.9429, 0.9502], ["O", 0.646, 0.6051, 0.7398], ["O", 0.3679, 0.8707, 0.8826], ["O", 0.1474, 0.6505, 0.9792], ["O", 0.8377, 0.4051, 0.5864], ["O", 0.9504, 0.2936, 0.9543], ["O", 0.1331, 0.6434, 0.7025], ["O", 0.6981, 0.0623, 0.7825], ["Hf", 0.3451, 0.5263, 0.8282], ["O", 0.5563, 0.2284, 0.8135], ["Hf", 0.7454, 0.9658, 0.8879], ["O", 0.134, 0.7429, 0.8791], ["O", 0.2772, 0.6753, 0.5044], ["Hf", 0.8134, 0.6801, 0.9052], ["Hf", 0.5149, 0.234, 0.8858], ["O", 0.8759, 0.8254, 0.8659], ["Hf", 0.5251, 0.3663, 0.6255], ["O", 0.8984, 0.3748, 0.6886], ["Hf", 0.5634, 0.6262, 0.6727], ["Hf", 0.2725, 0.0418, 0.8882], ["Hf", 0.7669, 0.4618, 0.7309], ["Hf", 0.4891, 0.2796, 0.7481], ["O", 0.6056, 0.8739, 0.8373], ["O", 0.1392, 0.8379, 0.6322], ["O", 0.6689, 0.3091, 0.7468], ["O", 0.5534, 0.7747, 0.5463], ["Hf", 0.0192, 0.1372, 0.8314], ["O", 0.1511, 0.8129, 0.7676], ["O", 0.3463, 0.9327, 0.7873], ["O", 0.123, 0.3672, 0.5759], ["O", 0.3758, 0.3079, 0.5962], ["O", 0.639, 0.2397, 0.6034], ["O", 0.1752, 0.4581, 0.8524], ["O", 0.3723, 0.8738, 0.4715], ["Hf", 0.3506, 0.7564, 0.7568], ["Hf", 0.5204, 0.749, 0.8815], ["O", 0.4613, 0.6789, 0.8103], ["O", 0.4661, 0.5178, 0.5137], ["Hf", 0.2441, 0.3358, 0.9016], ["O", 0.1306, 0.9816, 0.8471], ["O", 0.7479, 0.6661, 0.635], ["Hf", 0.0184, 0.2633, 0.7239], ["O", 0.9176, 0.8668, 0.6009], ["O", 0.7903, 0.8131, 0.5039], ["O", 0.0523, 0.5283, 0.4979], ["O", 0.1168, 0.1315, 0.9831], ["O", 0.7124, 0.9822, 0.6899], ["Hf", 0.1621, 0.6489, 0.6335], ["O", 0.985, 0.9887, 0.5065], ["Hf", 0.018, 0.0021, 0.6422], ["O", 0.5434, 0.8482, 0.7532], ["O", 0.4604, 0.0231, 0.6356], ["O", 0.2476, 0.4426, 0.9551], ["Hf", 0.2174, 0.2969, 0.6246]]}, "definitions": "The barrier for holes is the channel's valence edge less the insulator's, and that for electrons is the insulator's conduction edge less the channel's. By our own rule, the glass's valence edge passes over one filled level for every 20 anions, which in oxides usually puts it 0.2 to 0.7 eV under the highest, and with nitrogen can put it further. Its conduction edge passes over up to as many empty levels that are spread over fewer than ten atoms.", "run_times": ["r²SCAN and HSE06 on the channel's crystal in our DFT code (8 atoms): 26 s on 16 vCPUs (Intel Xeon).", "melt, quench and vibrations of the glass with PET-MAD, 6 runs (99 atoms): 858 to 1,550 s each on 4 vCPUs (AMD EPYC, Intel Xeon).", "r²SCAN relaxation of the glass in our DFT code, 6 runs (99 atoms): 121 to 575 s each on 16 vCPUs (AMD EPYC, Intel Xeon).", "levels of the glass in our DFT code, once with HSE06 and twice with dielectric-dependent PBE0, 6 runs (99 atoms): 457 to 883 s each on 16 vCPUs (AMD EPYC, Intel Xeon).", "melt and quench of the insulator on the channel with PET-MAD, 10 runs (215 atoms): 598 to 1,640 s each on 16 vCPUs (AMD EPYC, Intel Xeon).", "r²SCAN relaxation of the stack in our DFT code, 10 runs (215 atoms): 132 to 196 s each on 16 vCPUs (AMD EPYC, Intel Xeon)."]}